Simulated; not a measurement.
{"formula": "In2Te2Se", "space_group": "Cc", "property": "point defect", "of": {"defect": "Te vacancy", "site": ["Te", "4a", 0.1494, 0.2773, 0.9034]}, "method": {"name": "r²SCAN+rVV10 supercell at one k-point, searched from several starting structures in PBEsol, corrected for its size, and set against HSE06's band edges", "program": "VASP 6.6.1, with our DFT code for the band edges and the permittivity, and pydefect 0.10.1 for the correction", "known_error": "Seven anion vacancies' levels were 0.6 eV from measured ones on average; formation energies were 0.5 eV off for Schottky and Frenkel pairs, nearly all in halides, and a like calculation of neutral oxygen vacancies was 0.8 eV off."}, "notes": ["Charges from +2 to −4 were calculated, in a supercell of 50 atoms whose images lie 12.2 Å apart. There, at one mean-value k-point, away from Γ, VASP relaxed 20 defect structures with PBEsol, and then, with r²SCAN+rVV10, the best at each charge that the defect held. A relaxation stops, often at its first step in the second functional, once it is predicted to gain under 4 meV more in the first or 8 meV in the second, and that gain is counted. One that runs out of steps may have up to 50 meV left. The size correction (after Kumagai and Oba) uses a static permittivity of 10.8 to 15.1 by axis. Of two sites it is on the one that is lowest at a charge of +2, by 0.05 eV in PBEsol. Its other charges were started only there, and on another site its levels may differ.", "The remaining notes are on the crystal's structure and ground state.", "The gap in r²SCAN+rVV10 is typically 20 to 30% too narrow, by our tests.", "With spin–orbit coupling a gap in r²SCAN+rVV10 is usually too narrow, so it needn't be nearer the real one than the gap without."], "caution": "Some of these results are doubtful; see the notes after them.", "structure": {"cell": {"a": 7.445, "b": 12.829, "c": 7.536, "beta": 109.44}, "sites": [["In", "4a", 0, 0.0895, 0], ["In", "4a", 0.046, 0.2575, 0.5094], ["Te", "4a", 0.1494, 0.2773, 0.9034], ["Te", "4a", 0.1939, 0.076, 0.3937], ["Se", "4a", 0.1397, 0.4185, 0.3629]], "relaxed_in": "r²SCAN+rVV10", "starting_structure": "a calculated one, made by putting other elements into a structure from the Materials Project or the Crystallography Open Database and relaxing it with the learned potential PET-OMat"}, "values": {"host_band_gap_eV": 1.69, "stable_charges": [2, 0, -1, -2], "further_charges_may_be_stable": true, "transition_levels": [{"charges": "+2/0", "above_valence_band_eV": 0.34, "below_conduction_band_eV": 1.35}, {"charges": "0/-1", "above_valence_band_eV": 1.14, "below_conduction_band_eV": 0.54}, {"charges": "-1/-2", "above_valence_band_eV": 1.16, "below_conduction_band_eV": 0.52}], "formation_energy_with_fermi_level_at_valence_band_top_eV": {"+2": 1.16, "0": 1.83, "-1": 2.98, "-2": 4.14, "-3": 6.41}, "formation_energy_with_fermi_level_in_mid_gap_eV": 1.83, "growth_for_these_energies": {"favours_the_defect": "most", "chemical_potentials_from_elements_at_0_K_eV": {"Te": -0.28}, "in_equilibrium_with": ["the phases into which the crystal would decompose, in its place", "solid In₂Te₃ from our own calculations", "solid In₇Te₁₀ from the Materials Project"]}, "opposite_growth": {"chemical_potentials_from_elements_at_0_K_eV": {"Te": -0.01}, "in_equilibrium_with": ["the phases into which the crystal would decompose, in its place", "solid In₂Te₃ from our own calculations", "solid In₂Te₅ from the Materials Project"], "adds_to_formation_energy_eV": 0.26}, "unpaired_electrons": {"+2": 0, "0": 0, "-1": 1, "-2": 0}}, "ground_state": {"method": "r²SCAN+rVV10", "program": "our DFT code", "energy_above_hull_meV_per_atom": 11, "magnetic_order": "none"}, "notes_on_the_results": {"notes": ["Aligned by the mean electrostatic potential, HSE06's valence-band top lies 0.24 eV below r²SCAN+rVV10's, and its conduction-band bottom 0.16 eV above r²SCAN+rVV10's, whose gap is 1.28 eV with the supercell's settings. These values leave out spin–orbit coupling, which narrows the ground state's gap by 0.17 eV. Unless it is said below, a deep level stays put while those edges move, so its depth changes by that edge's shift.", "The level (+2/0) takes more than one electron at once (negative U), and there the charge +1 lies 0.37 eV higher with its electron self-trapped (and its self-interaction taken out).", "At a charge of +2, one In atom nearby moves 1.0 Å away from the site, and then has 1 Se at 2.47 Å and 2 Te at 2.79 Å, while 2 other In atoms move 0.6 to 0.7 Å away from the site. At a charge of 0, one In atom nearby moves 1.0 Å away from the site, and then has 1 Se at 2.47 Å and 2 Te at 2.78 to 2.81 Å, while 2 other In atoms move 0.7 Å towards the site. At a charge of −1, with one unpaired electron and 55% of the atoms' spin on two In and one Se, its 3 nearest In (at first 2.82 to 2.85 Å away) move by 0.3 to 0.8 Å inwards. At a charge of −2, one In atom nearby moves 1.2 Å towards the site, and then has 1 Se at 2.67 Å, 2 In at 2.89 to 2.93 Å and 2 Te at 2.97 to 3.20 Å, while one other In atom moves 0.9 Å towards the site.", "These energies put the crystal 11 meV per atom above its competing phases of other formulas, which is within the functional's error, so it is taken as level with them, which narrows the chemical potentials' range or fixes them.", "The following capture's numbers are only for information, and aren't settled, since one of its two states is never stable. At a charge of +1 the defect can capture a hole from the valence-band top, which frees 0.71 eV. The atoms then move, by 12.0 amu^½ Å in mass-weighted distance, and give 0.74 eV to phonons, which is more than that, so it gives off no light. Of that relaxation, 0.07 eV is the correction for the cell's size, mostly for the ions' polarisation beyond it. The motion and its forces are only those within the cell. By the forces that set off that motion, the phonons' mean energy is 10 meV, and so the Huang–Rhys factor is 78. The two states' parabolas cross 0.00 eV up, which is the classical barrier to capture without light. Any error in HSE06's gap passes into these energies. This capture is at the level (+2/+1), 0.71 eV above the valence-band top and 0.98 eV below the conduction-band bottom. That isn't among the levels above, since the state at a charge of +1 misses being stable by 0.37 eV where it comes nearest. In that state the electron traps itself. 34% of its orbital is on one In, with 17% on one Se and 22% in all on two Te nearby. The In's bond to Se, of 2.47 Å, lengthens by 0.12 Å, and its 2 bonds to Te, of 2.76 Å, lengthen by 0.15 Å. The In moves 1.08 Å out of the plane of those three.", "With the Fermi level at the valence-band top, Se on Te's site and a distant vacancy of Se together cost 0.5 eV less, so there this vacancy may turn into such a pair.", "With the Fermi level at the valence-band top, the formation energy is 1.87 eV at a charge of +1 and 8.59 eV at −4. By these runs those charges are never stable, and in a larger cell the defect may not keep −4.", "The size correction reaches 1.7 eV, so the energy at a charge of −3 is less sure. The charge −1 is stable by only 0.01 eV, which is within this method's error, so it may not be stable at all. Only the nearest neighbours are listed, so longer bonds may be left out."]}, "run_times": {"this_property": ["Our DFT code, r²SCAN single point, 2 runs (10 atoms): 18 s (3×3×3 k-mesh) and 29 s (5×5×5 k-mesh) on 4 vCPUs.", "Our DFT code, r²SCAN single point with band energies, 3 runs (10 atoms): from 8 s (3×3×3 k-mesh, bands at 5 k-points) to 52 s (3×3×3 k-mesh, bands at 76 k-points) on 4 vCPUs, summing to 79 s.", "Our DFT code, HSE06 single point with band energies (10 atoms, 60 k-points, bands at 3 k-points): 2.7 min on 32 vCPUs (Intel Xeon).", "Our DFT code, r²SCAN DFPT Γ-point phonons, permittivity and Born charges with their ground state (10 atoms, 84 k-points, 135-point k-mesh for the density and further k-points of its own for the field's response): 7.0 min on 4 vCPUs (AMD EPYC).", "pydefect, finite-size charge corrections, 27 runs: 2 to 5 s each on 4 vCPUs, summing to 69 s.", "Its runs, timed or not, include those on the perfect crystal, and any on an element, but not those behind its hull of competing phases."]}}